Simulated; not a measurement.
{"formula": "FeRh", "space_group": "Pm-3m", "property": "dilute substitutional solute", "of": {"solute": "Zr"}, "method": {"name": "r²SCAN supercell, relaxed in a fixed cell and corrected for its strain", "program": "dft", "known_error": "In pure non-magnetic metals, plain r²SCAN missed 22 measured heats of solution by 0.13 eV on average and up to 0.5, 32 changes of volume by 0.6 Å³ and up to 3.8, with transition metals' the worst, and 18 bindings with a vacancy by 0.07 eV and up to 0.2, and all three heats at saturation were 0.3 to 0.7 eV too high; no compound was checked; no magnet was checked in this functional."}, "notes": ["One atom of Zr took the place of one of Fe or Rh in a ferromagnetic supercell of 64 atoms that repeats every 10.4 Å, and the atoms were relaxed in the fixed cell. Each of two unlike sites was calculated.", "The remaining notes are on the crystal's structure and ground state.", "r²SCAN can give a metal moments that are too large, or that the real one lacks, and can choose the wrong order."], "caution": "The crystal's structure or ground state is in some doubt; see the notes after the results.", "values": {"replaces": "Fe", "heat_of_solution_from_its_element_eV": -1.14, "chemical_potential_of_the_replaced_atom_for_that_heat_from_its_element_eV": -0.46, "heat_of_solution_at_saturation_eV": 1.18, "change_of_volume_Å3_per_solute_atom": 7.9, "solute_moment_μB": -0.1}, "structure": {"cell": {"a": 2.992}, "sites": [["Fe", "1a", 0, 0, 0], ["Rh", "1b", 0.5, 0.5, 0.5]], "relaxed_in": "r²SCAN", "starting_structure": "a measured one from the Crystallography Open Database"}, "ground_state": {"method": "r²SCAN", "program": "dft", "energy_above_hull_meV_per_atom": 0, "magnetic_order": "ferromagnetic"}, "notes_on_the_results": {"notes": ["Its heat of solution on Fe is −1.14 eV, counted from ω-Zr (space group P6/mmm, lower in r²SCAN than its usual form), so dissolving it gives off heat. That is for the growth of the host that favours the solute most, with a chemical potential, counted from the element at 0 K, of −0.46 eV for Fe, in equilibrium with solid FeRh₇ from Alexandria. The heat would be 0.30 eV on Rh, in the growth that favours each. So those differences needn't be site preferences. The Zr prefers the site of Fe to that of Rh by 1.75 eV where the host is grown poorest in Fe, and the site of Fe to that of Rh by 1.14 eV where it is poorest in Rh. At saturation the heat on Fe is 1.18 eV, with chemical potentials, counted from the elements at 0 K, of −2.02 eV for Zr and −0.16 eV for Fe, in equilibrium with solid Fe₉Rh₇ (structure by analogy) and solid ZrRh₃ from the Materials Project. That heat depends on how stable solid Fe₉Rh₇ really is, for which only a predicted structure was used. The higher the heat at saturation, the less dissolves.", "With the Zr on Fe, relaxing moves the nearest atoms: 8 Rh by 0.06 Å outwards; 6 Fe by 0.03 Å outwards. The Zr stays on the site, and as nearest neighbours has 8 Rh at 2.65 Å and 6 Fe at 3.03 Å. By the cell's stress and the host's bulk modulus, each atom of Zr would swell the crystal by 7.9 Å³, or 59% of a mean atom's volume. For the fixed cell's strain, 0.03 eV has been taken off its energy there. The Zr has a moment of 0.15 μB, against the host's. It changes the crystal's net moment by −5.25 μB.", "On Rh the Zr would change the volume by +5.8 Å³, has a moment of 0.63 μB against the host's, and has 8 Fe at 2.66 Å and 6 Rh at 3.01 Å.", "No site between the atoms was calculated. Each cell was relaxed again after the Zr had been pushed 0.3 Å off its place, so that no symmetry could hold it. That gained no more than 0.02 eV. A lower form may still have been missed. Zero-point motion and the entropy of vibrations are left out.", "The remaining notes are on the crystal's structure and ground state.", "The ground state leaves out spin–orbit coupling, which is strong on Rh, and can change or remove the moments, and with them the order and any gap."]}, "run_times": {"this_property": ["Choice of a supercell: 3 s on 16 vCPUs (AMD EPYC).", "r²SCAN single point, 3 runs (2 atoms, 6,912 k-points, spin-polarised): 6 to 14 s each on 4 vCPUs (Intel Xeon), summing to 29 s.", "r²SCAN single point, 6 runs (64 atoms, spin-polarised): from 21 s (3×3×3 k-mesh) to 2.8 min (6×6×6 k-mesh) on 16 vCPUs, summing to 6.5 min.", "r²SCAN relaxation in a fixed cell, 6 runs (64 atoms, 3×3×3 k-mesh, spin-polarised): from 28 s (4 steps) to 7.4 min (5 steps) on 16 vCPUs (Intel Xeon), summing to 16 min.", "Together these used 6.0 vCPU-hours.", "Its runs, timed or not, include those on the perfect crystal, but not any shared ones behind its elements' energies and its competing phases."]}}